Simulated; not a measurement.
{"material": "amorphous Nb₀.₈Ti₀.₂O₂.₄ on monolayer WS₂", "family": "amorphous insulators on monolayer channels", "design": {"channel": "WS2", "host": "Nb", "guest": "Ti", "share": 0.2, "nitrogen": 0}, "what": "one periodic stack of amorphous Nb₀.₈Ti₀.₂O₂.₄ and monolayer WS₂, with two interfaces", "formula": "Nb24Ti6W12H8O76S24", "method": "A stack is periodic, with one perfect trigonal prismatic sheet of 12 formula units between the two faces of a film of the insulator. The film was melted and quenched alone by the learned potential PET-MAD, with every mass set to 25 u, and four hydrogens on each face, which extra anions balance (two H₂O in an oxide). Restraints kept it within 21 Å, the anions apart, and each hydrogen on an anion near its face. That potential, with D3's dispersion, laid the sheet on the film and set the stack's height. Then r²SCAN+rVV10 relaxed its atoms for up to about eight steps at Γ, and r²SCAN at one other k-point lined up the sheet and the film's middle by the potentials at their atoms. The insulator's edges are medians over 6 cells of the glass alone, which PET-MAD quenched and r²SCAN relaxed. They are from PBE0 with 1/ε∞ of exact exchange, in one snapshot of PET-MAD's zero-point and 300 K vibrations. The sheet is cut from the 2H crystal, as r²SCAN+rVV10 relaxes that. Its edges are the free sheet's in HSE06, each moved as spin–orbit coupling moves r²SCAN's. The code is our DFT code, but for the crystal, the spin–orbit shifts and the glass's ε∞, which are VASP's.", "check_against_measurements": {"summary": "This method failed its check, against 20 barriers for holes by photoemission on MoS₂ and WS₂ of one or more layers. A change of insulator was 1.31 eV off (root mean square), where 0.5 was allowed and predicting no change gives 1.28. The values were 1.0 eV off, and the worst, one each of TiO₂ and ZnO, 2.5 eV. Three changes of channel on silica were 0.95 eV off, against 0.57. Six conduction edges by internal photoemission were from 0.4 eV too low to 1.4 eV too high. These figures are from before hydrogen was tethered to the anions in the melt. The channel's gap, which the barrier for electrons subtracts, is unchecked, as are the density, the permittivity and the bonds.", "properties": {}}, "caveats": ["The barriers rest on the dipoles of the film's faces, which the potential and the assumed amount of hydrogen set, and the standard errors leave that out. The potential feels no long-range field, and nothing keeps a film unpolarised. So a stack's barriers are for the film's middle, between faces whose own can differ by 2 eV. An insulator that is grown on a sheet may meet it quite differently, and its screening of the sheet's gap isn't included.", "A stack has a gap if r²SCAN gives it over 0.3 eV at its one k-point. The others are averaged in, and the mean is unsound if they are the majority.", "By our own rule, a cell is partly crystallised if its cations' strongest Bragg peak is over half a perfect crystal's. Glassy ones have 0.15 to 0.4 of it, and some lie between.", "The hybrid's gaps of these glasses can miss those of real films by about 2 eV either way. Silica's is 9.9 eV against a measured 8.9 (Afanas'ev and Stesmans, 2000).", "The quick quench leaves defects in some films, such as molecules of water, or silicon with under four anions."], "this_stack": {"electron_barrier_ev": -0.033, "hole_barrier_ev": 3.237, "r2scan_gap_at_one_k_point_ev": 1.483}, "mean_of_all_stacks": {"electron_barrier_ev": -0.095, "hole_barrier_ev": 3.3, "percent_with_a_gap": 100.0}, "partly_crystallised": false, "strongest_bragg_peak_of_the_cations": 0.303, "closest_pair_across_without_hydrogen": {"atoms": "S–O", "angstrom": 2.94}, "hydrogens_on_no_anion": 0, "oxygens_with_two_or_more_hydrogens": 2, "quench_ps": 15.0, "structure_from_learned_potential": {"lattice_angstrom": [[10.97, 0.0, 0.0], [-5.485, 9.5, 0.0], [0.0, 0.0, 22.81]], "sites_fractional": [["W", 0.1571, 0.6557, 0.066], ["S", 0.8236, 0.3219, 0.9971], ["S", 0.8247, 0.3222, 0.1341], ["W", 0.3238, 0.9881, 0.0661], ["S", 0.9906, 0.6552, 0.9971], ["S", 0.9904, 0.6559, 0.1345], ["W", 0.1575, 0.1546, 0.066], ["S", 0.8236, 0.8212, 0.997], ["S", 0.823, 0.822, 0.1332], ["W", 0.3239, 0.489, 0.0661], ["S", 0.9911, 0.1545, 0.9978], ["S", 0.9894, 0.1538, 0.1326], ["W", 0.4899, 0.8222, 0.0665], ["S", 0.158, 0.489, 0.9972], ["S", 0.1566, 0.488, 0.1343], ["W", 0.4902, 0.3222, 0.0666], ["S", 0.1576, 0.9887, 0.9973], ["S", 0.157, 0.9883, 0.1341], ["W", 0.6562, 0.6551, 0.0658], ["S", 0.3236, 0.3214, 0.9983], ["S", 0.3229, 0.3221, 0.1349], ["W", 0.8227, 0.9879, 0.0652], ["S", 0.4903, 0.6562, 0.998], ["S", 0.4906, 0.6556, 0.1348], ["W", 0.6573, 0.1556, 0.0659], ["S", 0.324, 0.8221, 0.9975], ["S", 0.3231, 0.8219, 0.135], ["W", 0.8243, 0.489, 0.0658], ["S", 0.4905, 0.1563, 0.9979], ["S", 0.491, 0.1557, 0.1348], ["W", 0.991, 0.8215, 0.0657], ["S", 0.656, 0.4882, 0.9978], ["S", 0.6577, 0.4898, 0.1345], ["W", 0.9905, 0.3219, 0.0653], ["S", 0.6558, 0.9885, 0.9975], ["S", 0.6582, 0.9898, 0.1344], ["O", 0.0441, 0.1937, 0.7004], ["O", 0.9999, 0.3815, 0.4548], ["Nb", 0.6349, 0.8217, 0.6199], ["O", 0.5138, 0.2738, 0.5078], ["O", 0.0949, 0.8976, 0.4037], ["O", 0.9831, 0.8988, 0.2468], ["O", 0.2657, 0.411, 0.6423], ["O", 0.2181, 0.1809, 0.4197], ["O", 0.8098, 0.4818, 0.3885], ["Ti", 0.4033, 0.48, 0.5659], ["Nb", 0.259, 0.7224, 0.3494], ["O", 0.2366, 0.404, 0.4655], ["O", 0.2481, 0.7479, 0.51], ["O", 0.3869, 0.7484, 0.3003], ["O", 0.5412, 0.0148, 0.5134], ["O", 0.8054, 0.1437, 0.7713], ["Nb", 0.1584, 0.8378, 0.469], ["O", 0.0178, 0.2045, 0.2532], ["Nb", 0.4339, 0.2034, 0.743], ["O", 0.6813, 0.4582, 0.858], ["Nb", 0.2604, 0.6054, 0.6388], ["O", 0.9144, 0.0628, 0.3897], ["O", 0.3855, 0.6288, 0.6993], ["O", 0.0768, 0.4041, 0.7821], ["O", 0.0789, 0.6372, 0.4292], ["O", 0.2325, 0.5212, 0.5573], ["Ti", 0.41, 0.4652, 0.6955], ["O", 0.7306, 0.8358, 0.6905], ["O", 0.0567, 0.9278, 0.7147], ["O", 0.2992, 0.2676, 0.5673], ["Nb", 0.895, 0.1527, 0.3177], ["Ti", 0.9556, 0.3519, 0.5927], ["O", 0.9955, 0.7995, 0.5182], ["O", 0.3462, 0.4105, 0.3523], ["O", 0.3104, 0.6226, 0.4145], ["O", 0.0061, 0.7483, 0.6312], ["O", 0.3443, 0.0055, 0.729], ["O", 0.8251, 0.2364, 0.6512], ["Nb", 0.893, 0.8155, 0.674], ["Ti", 0.4305, 0.5284, 0.4161], ["Nb", 0.6465, 0.1046, 0.5831], ["Nb", 0.2427, 0.4481, 0.8437], ["O", 0.0435, 0.2543, 0.5868], ["O", 0.2181, 0.1028, 0.3089], ["O", 0.7974, 0.2546, 0.5447], ["O", 0.5235, 0.5044, 0.6279], ["Nb", 0.1768, 0.5606, 0.4814], ["O", 0.1401, 0.7322, 0.7407], ["O", 0.8429, 0.1256, 0.8824], ["O", 0.349, 0.4425, 0.7791], ["Nb", 0.8837, 0.9104, 0.5285], ["O", 0.8663, 0.8035, 0.3457], ["O", 0.9903, 0.9996, 0.6119], ["Ti", 0.3738, 0.1493, 0.5587], ["Nb", 0.7448, 0.8561, 0.3754], ["O", 0.788, 0.4766, 0.6249], ["O", 0.7591, 0.9636, 0.3015], ["O", 0.781, 0.7576, 0.5909], ["O", 0.2818, 0.0138, 0.503], ["O", 0.4901, 0.5399, 0.4972], ["O", 0.0025, 0.0929, 0.4986], ["Nb", 0.6576, 0.3875, 0.4549], ["Nb", 0.0833, 0.2332, 0.4377], ["Nb", 0.7434, 0.4546, 0.7036], ["Nb", 0.9296, 0.2712, 0.7264], ["Ti", 0.9012, 0.6131, 0.5662], ["O", 0.5877, 0.9564, 0.6419], ["O", 0.0577, 0.3032, 0.3631], ["O", 0.532, 0.4139, 0.4068], ["Nb", 0.1427, 0.1805, 0.6346], ["O", 0.8175, 0.6508, 0.7202], ["O", 0.6883, 0.2339, 0.4363], ["O", 0.317, 0.2507, 0.6947], ["O", 0.8212, 0.2726, 0.3259], ["O", 0.6206, 0.257, 0.72], ["O", 0.1662, 0.8137, 0.3028], ["Nb", 0.5442, 0.4968, 0.8271], ["O", 0.451, 0.1449, 0.3833], ["O", 0.2387, 0.0386, 0.6234], ["O", 0.743, 0.9607, 0.5601], ["O", 0.7858, 0.8421, 0.4603], ["O", 0.3361, 0.8812, 0.408], ["O", 0.5621, 0.4443, 0.7382], ["Nb", 0.5304, 0.0407, 0.4309], ["O", 0.1124, 0.2851, 0.8814], ["O", 0.6349, 0.6749, 0.8175], ["O", 0.2725, 0.7848, 0.6349], ["O", 0.5759, 0.6855, 0.3814], ["Nb", 0.0755, 0.9087, 0.3193], ["O", 0.0821, 0.5465, 0.3255], ["O", 0.89, 0.4461, 0.743], ["Nb", 0.0679, 0.5862, 0.7952], ["O", 0.9614, 0.6041, 0.8467], ["O", 0.4602, 0.6848, 0.5904], ["O", 0.0722, 0.4786, 0.658], ["O", 0.4054, 0.4836, 0.8866], ["O", 0.0047, 0.5342, 0.5498], ["O", 0.5211, 0.1602, 0.6062], ["O", 0.7694, 0.5325, 0.5066], ["O", 0.6254, 0.9653, 0.3991], ["O", 0.2232, 0.6094, 0.8476], ["Nb", 0.9451, 0.4335, 0.379], ["O", 0.4205, 0.237, 0.8172], ["Nb", 0.3577, 0.2406, 0.3606], ["O", 0.5082, 0.3269, 0.2824], ["Nb", 0.1987, 0.8825, 0.6778], ["H", 0.5212, 0.2616, 0.2584], ["H", 0.1121, 0.2836, 0.2557], ["H", 0.6009, 0.3991, 0.2949], ["H", 0.8864, 0.8746, 0.2419], ["H", 0.007, 0.2201, 0.8809], ["H", 0.7838, 0.5216, 0.8603], ["H", 0.812, 0.1205, 0.8413], ["H", 0.8045, 0.0295, 0.8949]]}, "structure_after_r2scan": {"lattice_angstrom": [[10.97, 0.0, 0.0], [-5.485, 9.5, 0.0], [0.0, 0.0, 22.81]], "sites_fractional": [["W", 0.169, 0.626, 0.0678], ["S", 0.8355, 0.292, 0.9983], ["S", 0.8364, 0.2922, 0.1363], ["W", 0.3353, 0.9585, 0.0676], ["S", 0.0027, 0.6254, 0.9987], ["S", 0.0019, 0.6255, 0.1365], ["W", 0.1689, 0.1246, 0.0673], ["S", 0.835, 0.7911, 0.9983], ["S", 0.8347, 0.7915, 0.1356], ["W", 0.3361, 0.4589, 0.0677], ["S", 0.0024, 0.1244, 0.9985], ["S", 0.0013, 0.1238, 0.135], ["W", 0.5018, 0.7924, 0.0683], ["S", 0.1699, 0.4599, 0.9989], ["S", 0.1685, 0.4581, 0.1362], ["W", 0.5019, 0.2921, 0.0674], ["S", 0.1691, 0.9583, 0.9984], ["S", 0.1689, 0.9583, 0.1363], ["W", 0.6682, 0.625, 0.0675], ["S", 0.3354, 0.2919, 0.9986], ["S", 0.3348, 0.2913, 0.1365], ["W", 0.8347, 0.9582, 0.0669], ["S", 0.5025, 0.627, 0.9995], ["S", 0.5021, 0.6253, 0.1369], ["W", 0.6693, 0.1259, 0.0676], ["S", 0.3357, 0.792, 0.9989], ["S", 0.3349, 0.7922, 0.137], ["W", 0.8359, 0.4587, 0.0674], ["S", 0.5022, 0.1255, 0.9988], ["S", 0.5021, 0.1257, 0.1365], ["W", 0.0024, 0.7919, 0.0674], ["S", 0.6686, 0.4586, 0.9985], ["S", 0.6691, 0.4586, 0.1363], ["W", 0.002, 0.2914, 0.067], ["S", 0.6672, 0.9582, 0.9988], ["S", 0.6696, 0.9595, 0.1366], ["O", 0.0457, 0.2061, 0.7012], ["O", 0.9784, 0.4176, 0.4576], ["Nb", 0.6123, 0.79, 0.614], ["O", 0.5062, 0.2749, 0.5054], ["O", 0.0841, 0.9089, 0.4086], ["O", 0.9864, 0.9425, 0.2519], ["O", 0.2602, 0.427, 0.6413], ["O", 0.2522, 0.1867, 0.4265], ["O", 0.7973, 0.4842, 0.3869], ["Ti", 0.3769, 0.4894, 0.5629], ["Nb", 0.2493, 0.7406, 0.3508], ["O", 0.2026, 0.3938, 0.4647], ["O", 0.23, 0.7462, 0.5143], ["O", 0.3835, 0.7702, 0.3045], ["O", 0.539, 0.0229, 0.517], ["O", 0.814, 0.1661, 0.7737], ["Nb", 0.1552, 0.8474, 0.4716], ["O", 0.0296, 0.2408, 0.2532], ["Nb", 0.4336, 0.2249, 0.7417], ["O", 0.6929, 0.4764, 0.8318], ["Nb", 0.2491, 0.627, 0.634], ["O", 0.9573, 0.058, 0.3754], ["O", 0.3793, 0.6545, 0.6932], ["O", 0.0892, 0.4247, 0.78], ["O", 0.0823, 0.6627, 0.426], ["O", 0.1942, 0.5087, 0.5562], ["Ti", 0.403, 0.4897, 0.6949], ["O", 0.7101, 0.8246, 0.6858], ["O", 0.0533, 0.9513, 0.7149], ["O", 0.3014, 0.284, 0.569], ["Nb", 0.9045, 0.1646, 0.3162], ["Ti", 0.9562, 0.3574, 0.5903], ["O", 0.9864, 0.8008, 0.5211], ["O", 0.322, 0.4027, 0.3565], ["O", 0.3019, 0.6288, 0.4146], ["O", 0.0009, 0.7608, 0.6362], ["O", 0.3426, 0.0267, 0.7306], ["O", 0.825, 0.247, 0.6525], ["Nb", 0.889, 0.8315, 0.6739], ["Ti", 0.4208, 0.5379, 0.4119], ["Nb", 0.6404, 0.1061, 0.5883], ["Nb", 0.2365, 0.452, 0.8448], ["O", 0.0384, 0.2504, 0.5874], ["O", 0.2246, 0.1153, 0.3137], ["O", 0.7974, 0.2459, 0.5461], ["O", 0.521, 0.5603, 0.6227], ["Nb", 0.1626, 0.5652, 0.4779], ["O", 0.1442, 0.7534, 0.744], ["O", 0.8551, 0.0822, 0.8762], ["O", 0.3573, 0.4811, 0.7772], ["Nb", 0.8808, 0.9116, 0.5282], ["O", 0.8517, 0.7915, 0.3418], ["O", 0.977, 0.0011, 0.6116], ["Ti", 0.3747, 0.1622, 0.5611], ["Nb", 0.7422, 0.8565, 0.3733], ["O", 0.7713, 0.4971, 0.636], ["O", 0.7568, 0.9771, 0.3052], ["O", 0.7777, 0.7508, 0.5906], ["O", 0.2746, 0.0178, 0.5099], ["O", 0.4634, 0.544, 0.4935], ["O", 0.0077, 0.094, 0.4965], ["Nb", 0.6547, 0.3955, 0.4538], ["Nb", 0.1006, 0.2147, 0.4332], ["Nb", 0.7473, 0.4831, 0.7158], ["Nb", 0.9338, 0.2905, 0.7267], ["Ti", 0.8803, 0.6199, 0.5717], ["O", 0.5834, 0.9452, 0.6361], ["O", 0.0291, 0.3021, 0.3752], ["O", 0.5299, 0.4278, 0.4057], ["Nb", 0.1401, 0.1891, 0.6356], ["O", 0.8287, 0.6799, 0.7292], ["O", 0.6923, 0.2426, 0.4412], ["O", 0.3215, 0.2772, 0.6933], ["O", 0.819, 0.2755, 0.3244], ["O", 0.6232, 0.2818, 0.7261], ["O", 0.1518, 0.8273, 0.3078], ["Nb", 0.5443, 0.5218, 0.8232], ["O", 0.4714, 0.1625, 0.3815], ["O", 0.2341, 0.0581, 0.6256], ["O", 0.7228, 0.9303, 0.5544], ["O", 0.7944, 0.8514, 0.4555], ["O", 0.3367, 0.8968, 0.4125], ["O", 0.559, 0.4744, 0.7327], ["Nb", 0.5393, 0.0507, 0.4341], ["O", 0.1082, 0.2797, 0.8747], ["O", 0.6363, 0.7012, 0.8246], ["O", 0.2631, 0.8062, 0.6345], ["O", 0.567, 0.6925, 0.3764], ["Nb", 0.0632, 0.9265, 0.3251], ["O", 0.0813, 0.5544, 0.3266], ["O", 0.8998, 0.4648, 0.7469], ["Nb", 0.0726, 0.6021, 0.798], ["O", 0.9647, 0.6199, 0.8482], ["O", 0.4224, 0.6933, 0.5803], ["O", 0.0665, 0.4888, 0.6573], ["O", 0.4024, 0.4849, 0.8842], ["O", 0.9791, 0.5379, 0.5577], ["O", 0.5198, 0.1698, 0.6101], ["O", 0.7533, 0.5342, 0.5087], ["O", 0.6396, 0.977, 0.4059], ["O", 0.2148, 0.6107, 0.8545], ["Nb", 0.936, 0.4376, 0.377], ["O", 0.4147, 0.2651, 0.8142], ["Nb", 0.3747, 0.2525, 0.3588], ["O", 0.4994, 0.3312, 0.2764], ["Nb", 0.1914, 0.8973, 0.6832], ["H", 0.4687, 0.2774, 0.2403], ["H", 0.105, 0.338, 0.2533], ["H", 0.6012, 0.3806, 0.2771], ["H", 0.8902, 0.8976, 0.2387], ["H", 0.0068, 0.1957, 0.8752], ["H", 0.7908, 0.5405, 0.8441], ["H", 0.8189, 0.0953, 0.8387], ["H", 0.8288, 0.9842, 0.8778]]}, "definitions": "The barrier for holes is the channel's valence edge less the insulator's, and that for electrons is the insulator's conduction edge less the channel's. By our own rule, the glass's valence edge passes over one filled level for every 20 anions, which in oxides usually puts it 0.2 to 0.7 eV under the highest, and with nitrogen can put it further. Its conduction edge passes over up to as many empty levels that are spread over fewer than ten atoms.", "run_times": ["r²SCAN and HSE06 on the channel in our DFT code, 2 runs (3 to 12 atoms): 22 to 28 s each on 16 vCPUs (AMD EPYC, Intel Xeon).", "melt, quench and vibrations of the glass with PET-MAD, 6 runs (102 atoms): 1,759 to 2,333 s each on 4 vCPUs (AMD EPYC).", "r²SCAN relaxation of the glass in our DFT code, 6 runs (102 atoms): 398 to 823 s each on 16 vCPUs (AMD EPYC).", "levels of the glass in our DFT code, once with HSE06 and twice with dielectric-dependent PBE0, 6 runs (102 atoms): 441 to 710 s each on 16 vCPUs (AMD EPYC).", "melt and quench of the film with PET-MAD, 16 runs (114 atoms): 836 to 2,286 s each on 4 vCPUs (AMD EPYC, Intel Xeon).", "relaxation of the sheet on the film with PET-MAD and D3, 16 runs (150 atoms): 235 to 990 s each on 4 vCPUs (AMD EPYC, Intel Xeon).", "r²SCAN+rVV10 relaxation of the stack in our DFT code, 16 runs (150 atoms): 60 to 110 s each on 16 vCPUs (AMD EPYC)."]}